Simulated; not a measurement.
{"formula": "Tm4O4(BO3)Cl", "space_group": "P2_1/c", "property": "point defect", "of": {"defect": "Zr on Tm's site", "site": ["Tm", "4e", 0.0722, 0.6169, 0.4067]}, "method": {"name": "r²SCAN supercell at one k-point, searched from several starting structures in PBEsol, corrected for its size, and set against HSE06's band edges", "program": "VASP 6.6.1, with our DFT code for the band edges and the permittivity, and pydefect 0.10.1 for the correction"}, "notes": ["Aligned by the mean electrostatic potential, HSE06's valence-band top lies 0.73 eV below r²SCAN's, and its conduction-band bottom 0.27 eV above r²SCAN's, whose gap is 5.53 eV with the supercell's settings. The 4f electrons of Tm are held in the core, so any band edge, level or trapping that they would bring is left out. Unless it is said below, a deep level stays put while those edges move, so its depth changes by that edge's shift.", "The remaining notes are on the crystal's structure and ground state.", "Tm is calculated as trivalent, with its 4f electrons held in the core, so their moment and levels are left out. Its PAW file is pslibrary's, regenerated with an added f projector that was set by agreement with VASP.", "Tm's empty 4f level may really lie below the conduction band, and narrow the gap.", "The gap in r²SCAN is usually too narrow, unless a real 4f level lies inside it."], "caution": "Some of these results are doubtful; see the notes after them.", "structure": {"cell": {"a": 8.403, "b": 7.875, "c": 11.953, "beta": 118.92}, "sites": [["Tm", "4e", 0.0677, 0.1403, 0.4184], ["Tm", "4e", 0.0722, 0.6169, 0.4067], ["Tm", "4e", 0.295, 0.1239, 0.7768], ["Tm", "4e", 0.3178, 0.6147, 0.7778], ["B", "4e", 0.3701, 0.1317, 0.0859], ["O", "4e", 0.04, 0.1226, 0.5971], ["O", "4e", 0.0765, 0.6205, 0.5928], ["O", "4e", 0.1809, 0.1176, 0.2825], ["O", "4e", 0.1874, 0.6374, 0.2716], ["O", "4e", 0.2705, 0.1091, 0.9559], ["O", "4e", 0.3869, 0.2072, 0.6334], ["O", "4e", 0.4415, 0.5022, 0.6674], ["Cl", "4e", 0.3802, 0.6552, 0.0293]], "relaxed_in": "r²SCAN", "starting_structure": "a calculated one from the Materials Project"}, "values": {"host_band_gap_eV": 6.53, "stable_charges": [1, 0, -1, -2, -3], "transition_levels": [{"charges": "+1/0", "above_valence_band_eV": 5.24, "below_conduction_band_eV": 1.29}, {"charges": "0/-1", "above_valence_band_eV": 5.69, "below_conduction_band_eV": 0.84}, {"charges": "-1/-2", "above_valence_band_eV": 6.01, "below_conduction_band_eV": 0.52}, {"charges": "-2/-3", "above_valence_band_eV": 6.19, "below_conduction_band_eV": 0.34}], "formation_energy_with_fermi_level_at_valence_band_top_eV": {"+1": -3.56, "0": 1.68, "-1": 7.37, "-2": 13.38, "-3": 19.57}, "formation_energy_with_fermi_level_in_mid_gap_eV": -0.29, "growth_for_these_energies": {"favours_the_defect": "most", "chemical_potentials_from_elements_at_0_K_eV": {"Zr": -2.42, "Tm": -3.29}, "in_equilibrium_with": ["solid Tm₂O₃ from the Materials Project", "solid TmBO₃ (structure by analogy)", "solid ZrB₂ from the Materials Project", "solid Tm₄Zr₃O₁₂ from the Materials Project"]}, "unpaired_electrons_outside_4f_shells": {"+1": 0, "0": 1, "-1": null, "-2": 1, "-3": 0}, "capture_of_a_carrier": {"charge_before": 0, "captures": "hole", "zero_phonon_line_eV": 5.24, "relaxation_energy_eV": 1.14, "mean_phonon_energy_meV": 65, "huang_rhys_factor": 17.6, "classical_barrier_to_nonradiative_capture_eV": 3.69, "emission_peak_if_radiative_eV": 4.1, "emission_width_at_300_K_eV": 0.69}}, "ground_state": {"method": "r²SCAN", "program": "our DFT code", "energy_above_hull_meV_per_atom": 2, "magnetic_order_without_4f_moments": "none"}, "notes_on_the_results": {"notes": ["Charges from +1 to −3 were calculated, in a supercell of 104 atoms whose images lie 11.5 Å apart. There, at one mean-value k-point, away from Γ, VASP relaxed 22 defect structures with PBEsol, and then, with r²SCAN, the best at each charge that the defect held. A relaxation stops, often at its first step in the second functional, once it is predicted to gain under 4 meV more in the first or 8 meV in the second, and that gain is counted. One that runs out of steps may have up to 50 meV left. The size correction (after Kumagai and Oba) uses a static permittivity of 9.2 to 12.7 by axis. Of three sites it is on the one that is lowest at a charge of +1, by 0.26 and 0.28 eV in PBEsol. Its other charges were started only there, and on another site its levels may differ. Of the four sites that Tm has, only three were calculated.", "At a charge of +1, it has 6 O at 2.11 to 2.25 Å and 1 Cl at 2.92 Å, where Tm had 6 O at 2.21 to 2.31 Å and 1 Cl at 2.90 Å. At a charge of 0, with one unpaired electron and 58% of the atoms' spin on one Zr, it has 6 O at 2.16 to 2.27 Å and 1 Cl at 2.96 Å, where Tm had 6 O at 2.21 to 2.31 Å and 1 Cl at 2.90 Å. At a charge of −1, it has 6 O at 2.14 to 2.33 Å, where Tm had 6 O at 2.21 to 2.31 Å and 1 Cl at 2.90 Å (of which 1 Cl is now 3.12 Å away). At a charge of −2, with one unpaired electron and 62% of the atoms' spin on six Tm, it has 6 O at 2.15 to 2.31 Å, where Tm had 6 O at 2.21 to 2.31 Å and 1 Cl at 2.90 Å (of which 1 Cl is now 3.11 Å away). At a charge of −3, it has 6 O at 2.12 to 2.30 Å, where Tm had 6 O at 2.21 to 2.31 Å and 1 Cl at 2.90 Å (of which 1 Cl is now 3.13 Å away).", "The competing phases have Tm only as trivalent, so a real phase with another valence could raise the defect's least cost. These energies put the crystal 2 meV per atom above its competing phases of other formulas, which is within the functional's error, so it is taken as level with them, which narrows the chemical potentials' range or fixes them.", "At a charge of 0 the defect can capture a hole from the valence-band top, which frees 5.24 eV. The atoms then move, by 2.5 amu^½ Å in mass-weighted distance, and give 1.14 eV to phonons, so the emission peaks at 4.10 eV. Of that relaxation, 0.34 eV is the correction for the cell's size, mostly for the ions' polarisation beyond it. The motion and its forces are only those within the cell. By the forces that set off that motion, the phonons' mean energy is 65 meV, and so the Huang–Rhys factor is 18. That makes the band 0.64 eV wide at half its height in the cold, and 0.69 eV at 300 K. The two states' parabolas cross 3.7 eV up, which is the classical barrier to capture without light. Any error in HSE06's gap passes into these energies. Stiff modes rule the phonons' mean energy, so the Huang–Rhys factor is a lower bound. This isn't the light of a transition within Zr's own d or f shells, which wasn't calculated. The hole is taken from its band's edge, though by this method it first traps itself in this crystal, by 0.88 eV, which would lower the zero-phonon line by as much. In our tests in GaN, this method's emission peaks were 0.15 to 0.9 eV too low.", "Where Zr has a partly filled d or f shell, its levels are less sure, since r²SCAN misplaces such a shell. The spin isn't settled, since with two unpaired electrons the charge of −1 lies only about 0.04 eV higher than with none.", "Cl₂ and O₂ are taken as no richer than at 1000 K and 1 bar, and all else is at 0 K. With the Fermi level less than 3.56 eV above the valence-band top, or less than 0.01 eV below the conduction-band bottom, its energy is below zero, so it would form until it had pushed the Fermi level back.", "By this method, the last electron at a charge of −1, −2 and −3 is bound hardly more deeply, if at all, than one that traps itself in the perfect crystal, which gains perhaps 0.82 eV with its self-interaction avoided. So it may belong or pass to the host, and those charges may not be stable. The charge −2 is stable by only 0.09 eV, which is within this method's error, so it may not be stable at all. Each charge's spin was chosen at a k-point that splits degenerate levels, and in PBEsol unless another came close there, so a higher one may be the true one. Only the nearest neighbours are listed, so longer bonds may be left out. HSE06 often makes so wide a gap too narrow, by a few tenths of an eV or, in the widest, by over 2 eV, so levels may lie further from one edge or both than is given, and one just inside the true gap may be missed. The edges' error also passes into the formation energies of charged states, and of those with a shallow or localised carrier."], "on_the_method": {"known_error": "Twenty donors' levels were 0.15 eV from measured ones on average, but the seven deeper than 0.1 eV were 0.4 off and the worst 1.4; formation energies were 0.5 eV off for Schottky and Frenkel pairs, nearly all in halides, and a like calculation of neutral oxygen vacancies was 0.8 eV off."}}, "run_times": {"this_property": ["Our DFT code, r²SCAN single point (52 atoms, 18 k-points): 16 s on 16 vCPUs (AMD EPYC).", "Our DFT code, HSE06 single point with band energies (52 atoms, 12 k-points, bands at 1 k-point): 3.5 min on 32 vCPUs (AMD EPYC).", "Our DFT code, r²SCAN single point with band energies (52 atoms, 30 k-points, bands at 4 k-points): 17 s on 16 vCPUs (AMD EPYC).", "Our DFT code, r²SCAN DFPT Γ-point phonons, permittivity and Born charges with their ground state (52 atoms, 18 k-points, 32-point k-mesh for the field's response in a reduced basis): 62 min on 16 vCPUs (AMD EPYC).", "pydefect, finite-size charge corrections, 26 runs: 2 to 3 s each on 4 vCPUs, summing to 56 s.", "Its runs, timed or not, include those on the perfect crystal, and any on an element, but not those behind its hull of competing phases."]}}